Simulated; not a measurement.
{"formula": "TiCrRhZn", "space_group": "F-43m", "property": "orbital make-up of the electronic states", "method": {"name": "r²SCAN, with Löwdin's projections of the states", "program": "our DFT code", "known_error": "In our tests on 61 crystals, our DFT code and VASP agreed within 0.05 eV on a centre and 1 point on a share nine times in ten, but another choice of orbitals often changes a share by 10 to 60% of itself, and typically moves a centre by 0.1 eV, or by 0.3 for an early metal's d and 0.7 for a metal's p."}, "notes": ["Our DFT code projects the states on free atoms' orbitals, made orthogonal by Löwdin's method, and our own script averages over energy, so counts and shares are approximate.", "A shell's centre is the mean energy of the middle 80% of its filled states, over all its element's atoms, and its marks are the means around their 10% and 90% points. Its count includes its share of the bonds, so a formally empty shell has one too.", "In our tests against measurement (in arXiv:1505.05245 and arXiv:2007.11150), r²SCAN put the d states of Zn and Cd 1.6 to 3.2 eV too high.", "Energies are from the Fermi level, and states are counted down to −12 eV, or −17 for Ti 3d, Cr 3d and Zn 3d. A shell may have gaps between its marks, so its centre is a mean and needn't be a level. Weight in a distant band can pull a mark far out, and the centre too.", "Densities of states are of both spins, and are converged to about 5%, except beside narrow peaks and in dips. Those at the Fermi level are averaged over about 0.1 eV, so beside a steep edge they take in its tail.", "The rest of the states lies in shells that aren't named, such as most elements' outer s, or in no orbital, as between the atoms. Most metals' empty p shells aren't projected on, so their neighbours' counts and shares take in part of that weight.", "The remaining notes are on the crystal's structure and ground state.", "r²SCAN puts the magnetic metals Cr, Fe and Co too low in energy beside many of their compounds, so one that has been made can seem unstable, most of all where that element is among its competing phases.", "r²SCAN can give a metal moments that are too large, or that the real one lacks, and can choose the wrong order."], "values": {"filled_shells": {"Ti 3d": {"electrons_per_atom": 3.0, "centre_eV": -2.27, "lower_mark_eV": -4.7, "upper_mark_eV": -0.7}, "Cr 3d": {"electrons_per_atom": 5.1, "centre_eV": -2.39, "lower_mark_eV": -4.4, "upper_mark_eV": -1.2}, "Rh 4d": {"electrons_per_atom": 8.4, "centre_eV": -3.16, "lower_mark_eV": -4.8, "upper_mark_eV": -1.8}, "Zn 3d": {"electrons_per_atom": 9.9, "centre_eV": -7.32, "lower_mark_eV": -7.4, "upper_mark_eV": -6.9}}, "states_at_the_fermi_level_per_eV_per_atom": 0.056, "mean_states_per_eV_per_atom_in_ranges_from_the_fermi_level": {"−1.5 to 0 eV": 0.59, "−0.3 to 0 eV": 0.042, "0 to 0.3 eV": 0.12, "0 to 1.5 eV": 0.9}, "shares_at_the_fermi_level_percent": {"Ti 3d": 33, "Cr 3d": 30, "Rh 4d": 20, "Zn 3d": 1, "the rest": 17}, "states_at_the_fermi_level_per_eV_per_atom_of_its_element": {"Ti 3d": 0.073, "Cr 3d": 0.067, "Rh 4d": 0.045, "Zn 3d": 0.001}}, "structure": {"cell": {"a": 6.083}, "sites": [["Ti", "4a", 0, 0, 0], ["Cr", "4c", 0.25, 0.25, 0.25], ["Rh", "4d", 0.75, 0.75, 0.75], ["Zn", "4b", 0.5, 0.5, 0.5]], "relaxed_in": "r²SCAN", "starting_structure": "a calculated one from the Open Quantum Materials Database"}, "ground_state": {"method": "r²SCAN", "program": "our DFT code", "energy_above_hull_meV_per_atom": 37, "magnetic_order": "ferromagnetic"}, "notes_on_the_results": {"notes": ["Within 1.5 eV of the Fermi level the density of states, per eV and atom and averaged over about 0.1 eV, is highest (1.46) at +1.20 eV. Within 1.5 eV of the Fermi level it is lowest (0.039) at −0.15 eV."]}, "run_times": {"this_property": ["Our DFT code, r²SCAN single point with density of states (4 atoms, 10×10×10 k-mesh, 19×19×19 k-mesh for the density of states, spin-polarised): 72 s on 4 vCPUs (Intel Xeon)."]}}